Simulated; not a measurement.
{"formula": "RbNiH3", "space_group": "P6_3/mmc", "property": "relaxed structure and formation energy", "method": {"name": "r²SCAN", "program": "dft", "known_error": "On compounds other than oxides and halides in our tests, it missed measured formation enthalpies by 0.06 eV per atom and volumes by 1.6% on average. Its competing phases and elements may have used any of our builds. Put on one zero, their energies agreed within 0.13 meV per atom in nine of ten, but about one magnetic run in fifty ended in another state."}, "notes": ["A learned potential took the relaxation's first steps, and DFT finished it. No distortion of lower symmetry was looked for, except any that an order of spins or orbitals brings, so the crystal may be unstable against one.", "The hull is built from a list of measured and predicted phases of these elements, in the same method. Most of those were relaxed by a learned potential and then loosely by DFT, which in a few left the potential's cell as it was.", "In our tests the cohesive energies of 22 transition metals missed by 0.4 eV per atom on average, and a compound carries its elements' errors in proportion.", "The formation energy leaves out zero-point energy, which matters with so much hydrogen.", "The formation energy is relative to bcc Rb, ferromagnetic fcc Ni and H₂ molecules.", "Our list of phases has no other structure of this formula, so none was compared.", "Its gap is called direct or indirect in the zone of the magnetic cell, which is twice as large as the crystal's primitive cell and folds its bands.", "r²SCAN can choose the wrong magnetic order, or give one to a crystal that really has none."], "caution": "Some of these results are doubtful; see the notes after them.", "structure": {"cell": {"a": 5.863, "c": 4.65}, "sites": [["Rb", "2c", "1/3", "2/3", 0.25], ["Ni", "2a", 0, 0, 0], ["H", "6h", 0.8803, 0.7606, 0.25]], "relaxed_in": "r²SCAN", "before_relaxation": {"source": "a calculated one, made by putting other elements into a structure from the Materials Project or the Crystallography Open Database and relaxing it with the learned potential PET-OMat", "space_group": "P6_3/mmc", "cell": {"a": 5.901, "c": 4.695}, "sites": [["Rb", "2c", "1/3", "2/3", 0.25], ["Ni", "2a", 0, 0, 0], ["H", "6h", 0.8846, 0.7692, 0.25]]}}, "values": {"formation_energy_eV_per_atom": -0.26, "energy_above_hull_meV_per_atom": 0, "cohesive_energy_eV_per_atom": 2.74, "band_gap_eV": 1.21, "gap_is_direct": true, "least_direct_gap_eV": 1.21, "density_g_per_cm3": 3.53, "volume_Å3_per_atom": 13.84, "magnetic_order": "antiferromagnetic", "kind_of_order_is_decided_in_this_method": true, "net_moment_μB_per_formula_unit": 0.0, "dimensions_of_bonding": 3, "is_polar": false, "nearest_neighbours_Å": {"Ni–H": 1.68, "Rb–H": 2.97}, "neighbours": {"Rb": "12 H (6 at 2.97 and 6 at 3.18 Å) [distorted RbH₁₂ anticuboctahedron]", "Ni": "6 H at 1.68 Å and 2 Ni at 2.32 Å (Ni–Ni–Ni 180°) [NiH₆ octahedron, angles 77 to 103°]", "H": "2 Ni at 1.68 Å (87° apart) and 4 Rb (2 at 2.97 and 2 at 3.18 Å)"}, "shortest_distances_of_other_pairs_Å": {"Rb–Ni": 3.58}, "lowest_mixture_of_other_formulas": [{"formula": "Rb2NiH6", "space_group": "Fm-3m", "share_of_atoms": 0.9, "formation_energy_eV_per_atom": -0.268, "structure_is_by_analogy": true}, {"formula": "Ni", "share_of_atoms": 0.1}], "energy_above_that_mixture_meV_per_atom": -18}, "notes_on_the_results": {"notes": ["Through its 6 H, Ni shares faces with 2 Ni. That count leaves out Rb.", "The relaxed crystal is itself among the listed phases, one built by analogy with a form of NaNiH₃.", "Without a U, the gap in r²SCAN of a compound with moments on an open d shell can be several times too narrow."]}, "run_times": {"relaxation_and_ground_state": ["The learned potential PET-OMat, first guess at the structure, which DFT may not use (10 atoms): 10 s on 4 vCPUs (AMD EPYC).", "r²SCAN single point, 12 runs: from 3 s (10 atoms, 80 k-points, spin-polarised) to 29 s (20 atoms, 144 k-points, spin-polarised) on 4 vCPUs, summing to 2.1 min.", "r²SCAN single point, 3 runs (20 atoms, 144 k-points, spin-polarised, light settings): 6 to 9 s each on 16 vCPUs (AMD EPYC), summing to 22 s.", "r²SCAN relaxation, 3 runs (10 atoms): from 6 s (175 k-points, 5 steps) to 18 s (392 k-points, spin-polarised, 6 steps) on 4 vCPUs, summing to 34 s.", "r²SCAN relaxation (20 atoms, 36 k-points, spin-polarised, 5 steps): 7 s on 16 vCPUs (Intel Xeon).", "r²SCAN single point with band energies, 4 runs (20 atoms, 144 k-points, spin-polarised): from 29 s (bands at 23 k-points) to 44 s (bands at 72 k-points) on 4 vCPUs (Intel Xeon), summing to 2.6 min.", "Together these used 30 vCPU-minutes."]}}